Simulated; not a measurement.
{"formula": "Na3LiPu2Se6", "space_group": "C2/m", "property": "Bader charges", "method": {"name": "r²SCAN+rVV10, with Bader's analysis of the density", "program": "our DFT code", "known_error": "In our tests on over 100 crystals, our DFT code's and VASP's mean charges of an element differed by 0.01 e in the median, and by about 0.3 e at most, in perchlorates, where our DFT code's match a calculation with all the electrons."}, "notes": ["A Bader charge is not an oxidation state: in a salt it's usually smaller, and in an alloy it also counts how the atoms share the space.", "Our own script averages the atoms' charges, and gives any maximum of the density on a bond between two like atoms of a non-metal or metalloid to those atoms.", "The values leave out spin–orbit coupling.", "The remaining notes are on the crystal's structure and ground state.", "A partly filled 5f shell has several states in r²SCAN, and a calculation can end in one that is up to 0.1 eV per atom above the lowest, with another gap and another ranking of the magnetic orders.", "r²SCAN puts the filled 5f levels of plutonium too high and the empty ones too low, so the real gap may be much wider than r²SCAN's.", "r²SCAN+rVV10 can choose the wrong magnetic order, or give one to a crystal that really has none."], "caution": "The crystal's structure or ground state is in some doubt; see the notes after the results.", "structure": {"cell": {"a": 7.076, "b": 12.429, "c": 7.184, "beta": 109.53}, "sites": [["Na", "2a", 0, 0, 0], ["Na", "4g", 0, 0.337, 0], ["Li", "2d", 0, 0.5, 0.5], ["Pu", "4h", 0, 0.1667, 0.5], ["Se", "4i", 0.2357, 0, 0.7299], ["Se", "8j", 0.2466, 0.3292, 0.7297]], "relaxed_in": "r²SCAN+rVV10", "starting_structure": "a calculated one from the Alexandria database"}, "values": {"mean_charges_e": {"Na": 0.86, "Li": 0.91, "Pu": 1.84, "Se": -1.19}, "mean_basin_volumes_Å3": {"Na": 9.5, "Li": 4.2, "Pu": 19.8, "Se": 37.6}}, "ground_state": {"method": "r²SCAN+rVV10", "program": "our DFT code", "energy_above_hull_meV_per_atom": 12, "magnetic_order": "ferromagnetic"}, "notes_on_the_results": {"notes": ["The remaining notes are on the crystal's structure and ground state.", "The ground state's moments on plutonium are the spins alone, without the orbital moments that spin–orbit coupling brings. The real moments on plutonium, and their order, may be quite different, or they may vanish."]}, "run_times": {"this_property": ["Our DFT code, r²SCAN+rVV10 single point with Bader charges (12 atoms, 160 k-points, spin-polarised): 5.9 min on 16 vCPUs (Intel Xeon)."]}}